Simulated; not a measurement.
{"formula": "YSc2Rh3", "space_group": "P4/mmm", "property": "orbital make-up of the electronic states", "method": {"name": "r²SCAN, with Löwdin's projections of the states", "program": "our DFT code", "known_error": "In our tests on 61 crystals, our DFT code and VASP agreed within 0.05 eV on a centre and 1 point on a share nine times in ten, but another choice of orbitals often changes a share by 10 to 60% of itself, and typically moves a centre by 0.1 eV, or by 0.3 for an early metal's d and 0.7 for a metal's p."}, "notes": ["Our DFT code projects the states on free atoms' orbitals, made orthogonal by Löwdin's method, and our own script averages over energy, so counts and shares are approximate.", "A shell's centre is the mean energy of the middle 80% of its filled states, over all its element's atoms, and its marks are the means around their 10% and 90% points. Its count includes its share of the bonds, so a formally empty shell has one too.", "Energies are from the Fermi level, and states are counted down to −12 eV, or −17 for Y 4d and Sc 3d. A shell may have gaps between its marks, so its centre is a mean and needn't be a level. Weight in a distant band can pull a mark far out, and the centre too.", "Densities of states are of both spins, and are converged to about 5%, except beside narrow peaks and in dips. Those at the Fermi level are averaged over about 0.1 eV, so beside a steep edge they take in its tail.", "The rest of the states lies in shells that aren't named, such as most elements' outer s, or in no orbital, as between the atoms. Most metals' empty p shells aren't projected on, so their neighbours' counts and shares take in part of that weight.", "The d shells of Y and Sc are wide enough to take in part of the neighbours' states, so their weight in the filled states and at the Fermi level can be too high."], "values": {"filled_shells": {"Y 4d": {"electrons_per_atom": 2.1, "centre_eV": -2.66, "lower_mark_eV": -4.1, "upper_mark_eV": -0.7}, "Sc 3d": {"electrons_per_atom": 1.7, "centre_eV": -2.66, "lower_mark_eV": -4.1, "upper_mark_eV": -0.7}, "Rh 4d": {"electrons_per_atom": 8.4, "centre_eV": -2.77, "lower_mark_eV": -3.9, "upper_mark_eV": -1.6}}, "states_at_the_fermi_level_per_eV_per_atom": 0.35, "mean_states_per_eV_per_atom_in_ranges_from_the_fermi_level": {"−1.5 to 0 eV": 0.42, "−0.3 to 0 eV": 0.27, "0 to 0.3 eV": 0.43, "0 to 1.5 eV": 0.73}, "shares_at_the_fermi_level_percent": {"Rh 4d": 40, "Sc 3d": 23, "Y 4d": 15, "the rest": 21}, "states_at_the_fermi_level_per_eV_per_atom_of_its_element": {"Y 4d": 0.32, "Sc 3d": 0.25, "Rh 4d": 0.29}}, "structure": {"cell": {"a": 3.256, "c": 9.987}, "sites": [["Y", "1a", 0, 0, 0], ["Sc", "2g", 0, 0, 0.3395], ["Rh", "1d", 0.5, 0.5, 0.5], ["Rh", "2h", 0.5, 0.5, 0.1842]], "relaxed_in": "r²SCAN", "starting_structure": "a calculated one from the Alexandria database"}, "ground_state": {"method": "r²SCAN", "program": "our DFT code", "energy_above_hull_meV_per_atom": 25, "magnetic_order": "none"}, "notes_on_the_results": {"notes": ["Within 1.5 eV of the Fermi level the density of states, per eV and atom and averaged over about 0.1 eV, is highest (1.12) at the upper end of that range. Within 1.5 eV of the Fermi level it is lowest (0.25) at −0.30 eV."]}, "run_times": {"this_property": ["Our DFT code, r²SCAN single point with density of states (6 atoms, 484 k-points, 2,800-point k-mesh for the density of states): 29 s on 4 vCPUs (AMD EPYC)."]}}